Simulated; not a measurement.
{"formula": "Zn3(PO4)2", "space_group": "C2/c", "property": "effective masses", "method": {"name": "r²SCAN without spin–orbit coupling or phonons, as the bare bands' conductivity masses, averaged over each edge's carriers at 300 K", "program": "The DFT code and BoltzTraP2 26.3.1"}, "notes": ["A carrier's mass is the harmonic mean over directions.", "The distance to the next band is the least at one k-point, among the states within 0.1 eV of the edge.", "The remaining notes are on the crystal's structure and ground state.", "The gap in r²SCAN is typically 20 to 30% too narrow, by our tests."], "caution": "Some of these results are doubtful; see the notes after them.", "values": {"electron_mass_mₑ": 0.46, "electron_masses_by_direction_mₑ": {"at 5° from a": 0.44, "along b": 0.45, "at 5° from the normal to the ab plane": 0.49}, "electron_density_of_states_mass_mₑ": 0.45, "effective_density_of_conduction_states_at_300_K_per_cm3": 7.7e+18, "conduction_bottom_at": "Γ", "distance_to_the_next_conduction_band_eV": 0.65, "hole_mass_mₑ": 4.2, "hole_masses_by_direction_mₑ": {"along b": 2.7, "at 3° from the normal to the ab plane": 3.6, "at 3° from a": 15}, "hole_density_of_states_mass_mₑ": 4.6, "effective_density_of_valence_states_at_300_K_per_cm3": 2.5e+20, "valence_top_at": "Γ", "distance_to_the_next_valence_band_eV": 0.0}, "structure": {"cell": {"a": 8.195, "b": 5.648, "c": 14.967, "beta": 105.08}, "sites": [["Zn", "4e", 0, 0.248, 0.25], ["Zn", "8f", 0.2322, 0.4456, 0.9323], ["P", "8f", 0.1597, 0.4296, 0.6285], ["O", "8f", 0.0073, 0.4707, 0.3541], ["O", "8f", 0.1193, 0.1943, 0.5777], ["O", "8f", 0.2089, 0.0814, 0.2789], ["O", "8f", 0.217, 0.3929, 0.0628]], "relaxed_in": "r²SCAN", "starting_structure": "a measured one from the Crystallography Open Database"}, "ground_state": {"method": "r²SCAN", "program": "dft", "energy_above_hull_meV_per_atom": 0, "magnetic_order": "none"}, "notes_on_the_results": {"on_the_method": {"known_error": "We have no test on bands as narrow as its holes', whose masses depend strongly on the functional, and whose real carriers often hop as small polarons, while in our tests the electrons' masses of 12 semiconductors were 8% off HSE06's."}}, "run_times": {"this_property": ["r²SCAN single point with band energies, 6 runs (26 atoms, 32 k-points): from 8 s (bands at 29 k-points) to 32 s (bands at 320 k-points) on 16 vCPUs (AMD EPYC), summing to 2.0 min.", "BoltzTraP2, band interpolation and Boltzmann transport (26 atoms, 10 bands, 584 irreducible k-points): 27 s on 4 vCPUs (AMD EPYC).", "Together these used 35 vCPU-minutes."]}}